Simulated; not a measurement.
{"formula": "InI", "space_group": "Cmcm", "property": "the gap in a hybrid made for molecules, with unscreened exchange at long range", "method": {"name": "a long-range corrected hybrid, starting from the crystal as relaxed in r²SCAN+rVV10", "program": "dft", "settings": {"hybrid": "LC-wPBE"}, "run_in": "LC-ωPBE", "as_run": ["The DFT code calculated the crystal as relaxed in r²SCAN+rVV10, with no atom moved, in LC-ωPBE, which has no exact exchange at short range and 100% at long range, on PBE."], "in_general": "CAM-B3LYP (Yanai et al., 2004) and LC-ωPBE (Vydrov and Scuseria, 2006) lack a crystal's screening. Spin–orbit coupling and zero-point motion are left out. Allowing for those, in our tests CAM-B3LYP's gaps were 1 to 3 eV too wide in semiconductors and main-group oxides, and LC-ωPBE's 4 to 5, reaching 5 and 7 with partly filled d shells. CAM-B3LYP was within about 1 eV in alkali halides and alkaline-earth fluorides. The DFT code gives the levels and the moments. Our own scripts find the band edges, taking levels between the k-mesh's points from a like hybrid of shorter range.", "caveats": ["Spin–orbit coupling, which is left out, may narrow this gap. In our tests on 207 iodides, pooled over methods from PBE and r²SCAN to hybrids and G₀W₀, it took 0.2 eV off the gap in the median, and up to 0.5."]}, "notes": ["The DFT code calculated the crystal as relaxed in r²SCAN+rVV10, with no atom moved, in LC-ωPBE, which has no exact exchange at short range and 100% at long range, on PBE."], "values": {"band_gap_by_LC-ωPBE_in_eV": 5.17}, "structure": {"cell": {"a": 4.831, "b": 12.653, "c": 4.711}, "sites": [["In", "4c", 0, 0.0995, 0.25], ["I", "4c", 0, 0.353, 0.25]], "relaxed_in": "r²SCAN+rVV10", "starting_structure": "a measured one from the Crystallography Open Database"}, "notes_on_the_results": {"notes": ["Band gap (LC-ωPBE): 5.17 eV, indirect, from a point near k = (0.56, 0, 0) to a point near k = (0, 1, 0.32). The least direct gap is 5.47 eV, at a point near k = (0, 1, 0.32). Spin–orbit coupling, which is left out, may narrow this gap. In our tests on 207 iodides, pooled over methods from PBE and r²SCAN to hybrids and G₀W₀, it took 0.2 eV off the gap in the median, and up to 0.5. r²SCAN+rVV10's own gap is 1.23 eV, and its least direct gap is 1.40 eV. Here k is in the reciprocal axes of the conventional cell."]}, "run_times": {"this_calculation": ["LC-ωPBE single point (4 atoms, 162 k-points): 1.8 min on 16 vCPUs (Intel Xeon).", "The DFT code, double-range-separated hybrid single point with band energies (4 atoms, 162 k-points, bands at 9 k-points): 87 s on 16 vCPUs (AMD EPYC).", "Together these used 52 vCPU-minutes."]}}